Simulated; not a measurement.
{"formula": "Ga5As3S3", "space_group": "Pmm2", "property": "orbital make-up of the electronic states", "method": {"name": "r²SCAN, with Löwdin's projections of the states", "program": "our DFT code", "known_error": "In our tests on 61 crystals, our DFT code and VASP agreed within 0.05 eV on a centre and 1 point on a share nine times in ten, but another choice of orbitals often changes a share by 10 to 60% of itself, and typically moves a centre by 0.1 eV, or by 0.3 for an early metal's d and 0.7 for a metal's p."}, "notes": ["Our DFT code projects the states on free atoms' orbitals, made orthogonal by Löwdin's method, and our own script averages over energy, so counts and shares are approximate.", "A shell's centre is the mean energy of the middle 80% of its filled states, over all its element's atoms, and its marks are the means around their 10% and 90% points. Its count includes its share of the bonds, so a formally empty shell has one too.", "Energies are from the valence-band top, and states are counted down to −17 eV. A shell may have gaps between its marks, so its centre is a mean and needn't be a level. Weight in a distant band can pull a mark far out, and the centre too.", "The shares of the highest filled and the lowest empty state are means over any states that are degenerate with them. Those within 0.3 eV can differ, since a flatter band nearby can outweigh that state.", "The rest of the states lies in shells that aren't named, such as most elements' outer s, or in no orbital, as between the atoms.", "The remaining notes are on the crystal's structure and ground state.", "The gap in r²SCAN is typically 20 to 30% too narrow, by our tests."], "structure": {"cell": {"a": 3.884, "b": 11.606, "c": 5.577}, "sites": [["Ga", "1a", 0, 0, 0], ["Ga", "2g", 0, 0.3454, 0.0274], ["Ga", "2h", 0.5, 0.1748, 0.5042], ["As", "1c", 0.5, 0, 0.2597], ["As", "2g", 0, 0.1767, 0.7627], ["S", "1b", 0, 0.5, 0.7964], ["S", "2h", 0.5, 0.3401, 0.2738]], "relaxed_in": "r²SCAN", "starting_structure": "a calculated one, made by putting other elements into a structure from the Materials Project or the Crystallography Open Database and relaxing it with the learned potential PET-OMat"}, "values": {"filled_shells": {"Ga 4s": {"electrons_per_atom": 1.0, "centre_eV": -7.34, "lower_mark_eV": -12.9, "upper_mark_eV": -4.0}, "Ga 4p": {"electrons_per_atom": 1.8, "centre_eV": null, "lower_mark_eV": null, "upper_mark_eV": -1.6}, "As 4s": {"electrons_per_atom": 1.4, "centre_eV": -11.04, "lower_mark_eV": -12.9, "upper_mark_eV": -6.6}, "As 4p": {"electrons_per_atom": 3.7, "centre_eV": -3.07, "lower_mark_eV": -6.6, "upper_mark_eV": -1.1}, "S 3p": {"electrons_per_atom": 4.6, "centre_eV": -3.0, "lower_mark_eV": -6.3, "upper_mark_eV": -1.0}}, "shares_within_0.3_eV_of_the_valence_band_top_percent": {"As 4p": 59, "S 3p": 26, "Ga 4p": 12, "the rest": 2}, "shares_within_0.3_eV_of_the_conduction_band_bottom_percent": {"Ga 4s": 41, "Ga 4p": 16, "S 3p": 15, "As 4s": 9, "As 4p": 5, "the rest": 15}, "shares_of_the_highest_filled_state_percent": {"As 4p": 81, "Ga 4p": 14, "S 3p": 3, "the rest": 2}, "shares_of_the_lowest_empty_state_percent": {"Ga 4s": 49, "S 3p": 16, "As 4s": 13, "Ga 4p": 6, "As 4p": 1, "the rest": 14}}, "ground_state": {"method": "r²SCAN", "program": "our DFT code", "energy_above_hull_meV_per_atom": 20, "magnetic_order": "none"}, "notes_on_the_results": {"notes": ["Part of Ga 4p lies far down, among the s bands, which pull its lower mark down to −12.5 eV, and can pull its centre too, which comes out at −5.21 eV, so neither is given as a value."]}, "run_times": {"this_property": ["Our DFT code, r²SCAN single point with density of states (11 atoms, 105 k-points, 700-point k-mesh for the density of states): 31 s on 16 vCPUs (AMD EPYC)."]}}